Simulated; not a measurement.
{"reaction": "[WO₂Cl₂(OH)(H₂O)]⁻ + e⁻ ⇌ [WOCl₂(OH)₃]²⁻", "what": "Reduction of W(VI) with 2 × chloride, at a net charge of −1, to W(V), with no proton", "ligand": {"name": "chloride", "as_a_neutral_molecule": "HCl", "SMILES_without_its_movable_protons,_and_with_its_donors_numbered": "[Cl-:1]"}, "about": "An equilibrium in water at 25 °C and infinite dilution, of the sort that decides what wet etches, cleans and polishes dissolve and keep in solution. A complex here has one central atom, and is given in its lowest form found, with whatever number of bound waters that has. Ions and ligands are crossed to fill series, so many of these species would really precipitate, polymerise or react further, or form too slowly to be seen, and none of that is considered.", "series": ["Reduction of M(VI) with 2 × chloride, at a net charge of −1, to M(V), with no proton", "Reduction of W(VI) with 2 × L, at a net charge of −1, to W(V), with no proton", "Reduction of W(VI) with n × chloride, at a net charge of −1, to W(V), with no proton", "Reduction of W(VI) with 2 × chloride, at a net charge of q, to W(V), with no proton"], "method": {"solvent": "There are two models of the water, both inside a continuum. The fuller one gives each solute 12 explicit outer waters, beyond any that are bound to its centre. The other has no outer waters. The continuum has no hydrogen bonds, and hydrates small or highly charged ions too weakly, so without outer waters a reaction that neutralises charge is often too favourable by many powers of ten.", "structures": "The learned potential OrbMol-v2, with a cheap continuum and corrections from DFT, searched the number of bound waters, the donors, the protons' places, the shape and the conformation. The lowest forms were then relaxed in B3LYP-D4 by PySCF, in C-PCM water with SMD's radii, with def2-SVP on H to F, def2-TZVP on heavier atoms (less the main groups' f functions), and diffuse functions on N, chalcogens and halogens. They were ranked by their free energy in ωB97M-V, the main method, less 8 kJ/mol for each bound water, which is our estimate of its gain from outer waters. The lowest was given outer waters, as were any close second and any likely form with one or two more bound waters, which may last only among outer ones. The lowest of those was then taken, by that method and the potential's vibrations, or by DFT's own where those were in doubt. It's used in every method. The model with no outer waters uses the form from which that cluster was begun, which needn't be its own lowest. Except under its clusters, a species is described below as it is with no outer waters.", "outer_waters": "The learned potential searched about 250 arrangements of the outer waters on that form, and B3LYP-D4 relaxed the whole of the likeliest cluster in which the solute keeps its protons and ligands. Its vibrations are from one-sided differences of DFT's forces, less the potential's estimate of their anharmonic error. A solute X has the chemical potential of X(H₂O)₁₂, less that of (H₂O)₁₂ at a twelfth of the liquid's concentration. One minimum so stands for the liquid's many arrangements. Bound waters may come off as it relaxes, which leaves more than 12 outer ones, and those further ones are subtracted at water's own chemical potential. The solute's conformation isn't searched again among the waters, so it may keep an inner hydrogen bond that they would really open. A free ligand, or an ion with only water's ligands, usually has the mean of two or three independent searches. Any CCSD(T) value with outer waters is ωB97M-V's, plus what CCSD(T) changes in the reaction without them, in which each proton is for this counted as H₃O⁺ less H₂O. There is none if a species has another form among the waters.", "free_energies": "All methods share the terms for nuclear motion: a rigid rotor with B3LYP-D4's unscaled harmonic vibrations, from differences of its forces, with Grimme's free-rotor entropy for modes under about 100 cm⁻¹. Small imaginary wavenumbers, which waters' nearly free turns often give, count as real. The terms include the spin's multiplicity and the symmetry number, which for a complex and its clusters is that of its donors on the nearest ideal polyhedron, halved if it's chiral and its ligand isn't. A linear complex has the whole molecule's, if that is larger. Other forms, conformers and orbital degeneracy aren't counted. Solutes are at 1 mol/L, and water is the pure liquid.", "stand_ins": "So it searched again, with a closed-shell element standing in for the centre, for the forms and outer waters of [WO₂Cl₂(OH)(H₂O)]⁻, and for the forms and outer waters of [WOCl₂(OH)₃]²⁻. DFT relaxed both results with the real element, and the second was taken if it was clearly lower or a new form.", "energies": "Final energies are single points by PySCF, in the def2-TZVPD basis with density fitting, in SMD's continuum of water at 25 °C, with SMD18's radii for Br and I and at least 2 Å for each metal. Elements past Kr have def2's scalar-relativistic core potentials, and there is no other relativity, no spin–orbit coupling and no counterpoise correction. The second continuum is C-PCM, with 1.2 times the van der Waals radii (1.32 Å for H, and at least 2.4 Å for metals) and no surface tensions. The values in a vacuum are on the same structures. There most ions with two or more negative charges don't bind their last electrons, which only the basis holds in. ωB97M-V was repeated in def2-QZVPPD, as a check of the basis. Psi4 repeated ωB97M-V as a second code, with PCMSolver's IEF-PCM on the same spheres, in the median of five tilings. It began from PySCF's orbitals in a small basis, and took from PySCF SMD's surface tensions and any core potentials' integrals. Open shells are unrestricted. Several fillings of the centre's open shell were tried where its levels lie close.", "water": "With outer waters, a water molecule's chemical potential is the step from (H₂O)₁₂ to (H₂O)₁₃, by the means of about 16 searches of each. Without them, it's that of one molecule in the continuum, at 55.34 mol/L.", "protons": "With outer waters, the proton's chemical potential is calculated, as the step from (H₂O)₁₂ to H⁺(H₂O)₁₂. Without them it isn't calculated: its hydration free energy is −1112.5 kJ/mol, which Tissandier and colleagues derived from measurements (as given by Kelly, Cramer and Truhlar, J. Phys. Chem. B 111, 408).", "electrons": "The electron is at the standard hydrogen electrode, with H₂ gas at 1 bar calculated in the same method.", "properties": "Charges, spins and Wiberg's bond orders are of ωB97M-V's orbitals in SMD, in intrinsic atomic orbitals that are built on the free atoms' Hartree–Fock orbitals. The frontier levels are that calculation's too, where the lowest empty one is often a diffuse state, and the dipole is about the centre of mass.", "tests": "Of 464 species that were searched again with twice the starts, 13 came out over 14 kJ/mol lower with outer waters, which is 2.5 powers of ten in a constant, and 13 as much higher. The largest fall was 25 kJ/mol. Of 925 searches of outer waters on ions that had several, 1 ended over 25 kJ/mol above their middle one, or the lower of two. Such a stray is left out, but wouldn't be noticed in a complex with a ligand, which nearly always has only one. In 189 reactions with no outer waters, ωB97M-V/def2-QZVPPD was 2.9 kJ/mol from the main method on average (4.2% of their free energies' mean size). In 189 reactions with no outer waters, ωB97M-V by Psi4 was 0.9 kJ/mol from the main method on average (1.3% of their free energies' mean size).", "runs": "The runs below include those on rival forms, whose warnings needn't apply to the forms that are used."}, "results": [{"model": "with 12 outer waters", "equation": "[WO₂Cl₂(OH)(H₂O)]⁻ + e⁻ ⇌ [WOCl₂(OH)₃]²⁻", "known_error": "Against 76 potentials that were measured, or follow from measured constants, ωB97M-V's values with 12 outer waters were 0.20 V off on average (34% of their mean size), with a mean error of +0.12. The other methods' average misses were: PBE0-D3(BJ) 0.19, r²SCAN-D4 0.31, CCSD(T) 0.08 (on 12). Between like-charged cases that differ only in the ion or the ligand, the 104 changes were off by 35% of their measured mean size, and 96% of the 83 of 0.2 V or more had the right sign. Within one oxidation state, the 46 changes were off by 14% of their measured mean size, and 100% of the 35 of 0.2 V or more had the right sign. The check of ωB97M-V, whose marks were 0.3 V, 50% and 85%, was passed. For the 4 with this case's charges, the mean error was +0.44. For the 6 with this ligand, the mean error was +0.02, with a standard deviation of 0.19. Too few have this ion to give an error for those.", "scatter": "Independent searches of one solute's outer waters scatter by about 6 kJ/mol, which here is a standard deviation of about 0.08 in the value.", "standard potential against the hydrogen electrode, in V": {"ωB97M-V": -0.5, "PBE0-D3(BJ)": -0.54, "r²SCAN-D4": -0.73}, "agreement": "The 3 methods agree in sign, and span 0.23, or 46% of ωB97M-V's value. They share the structures and the model of the water, whose errors aren't in that spread."}, {"model": "with no outer waters", "equation": "[WO₂Cl₂(OH)(H₂O)]⁻ + e⁻ ⇌ [WOCl₂(OH)₃]²⁻", "known_error": "Against 76 potentials that were measured, or follow from measured constants, ωB97M-V's values with no outer waters were 0.47 V off on average (83% of their mean size), with a mean error of +0.43. The other methods' average misses were: PBE0-D3(BJ) 0.36, r²SCAN-D4 0.27, LC-ωPBE-D3(BJ) 0.44, CCSD(T) 0.29 (on 12). Between like-charged cases that differ only in the ion or the ligand, the 104 changes were off by 29% of their measured mean size, and 99% of the 83 of 0.2 V or more had the right sign. Within one oxidation state, the 46 changes were off by 18% of their measured mean size, and 100% of the 35 of 0.2 V or more had the right sign. The check of ωB97M-V, whose marks were 0.3 V, 50% and 85%, was missed. For the 4 with this case's charges, the mean error was +0.18. For the 6 with this ligand, the mean error was +0.51, with a standard deviation of 0.38. Too few have this ion to give an error for those.", "standard potential against the hydrogen electrode, in V": {"ωB97M-V": -0.63, "PBE0-D3(BJ)": -0.91, "r²SCAN-D4": -1.09, "LC-ωPBE-D3(BJ)": -0.72}, "agreement": "The 4 methods agree in sign, and span 0.46, or 73% of ωB97M-V's value. They share the structures and the model of the water, whose errors aren't in that spread.", "in_another_continuum": {"ωB97M-V in C-PCM": -0.65}, "repeats": {"ωB97M-V": -0.629, "ωB97M-V/def2-QZVPPD": -0.694, "ωB97M-V by Psi4": -0.627}}], "free_energy's_parts_kJ_per_mol, with H₂ as the reductant": {"ωB97M-V energy in a vacuum": 1742.7, "ωB97M-V SMD solvation": -545.7, "the protons' cited hydration": -1112.5, "B3LYP-D4 nuclear motion, with spin and symmetry": -23.9, "total with no outer waters": 60.7, "ωB97M-V change to the model with outer waters": -12.0, "total with 12 outer waters": 48.7}, "second_search": {"about": "The species were searched again, with twice the starts and other random numbers, and their outer waters once more. The record's other values are the first search's.", "equation": "[WO₂Cl₂(OH)(H₂O)]⁻ + e⁻ ⇌ [WOCl₂(OH)₃]²⁻", "ωB97M-V's standard potential against the hydrogen electrode, in V": {"with 12 outer waters": -0.55, "with no outer waters": -0.64}, "ωB97M-V_free_energy_above_the_first_search's_form_with_no_outer_waters_kJ_per_mol": {"[WO₂Cl₂(OH)(H₂O)]⁻": -1.5, "[WOCl₂(OH)₃]²⁻": -0.6}}, "species": [{"species": "[WO₂Cl₂(OH)(H₂O)]⁻", "spin": "singlet", "coordination_number": 6, "shape": "distorted octahedral", "opposite_each_other": ["Cl and O", "Cl and OH", "H₂O and O"], "bonds_to_the_centre": [{"donor": "Cl", "B3LYP-D4_lengths_Å": [2.417, 2.585], "ωB97M-V_bond_orders": [0.62, 0.4]}, {"donor": "O", "B3LYP-D4_lengths_Å": [1.731, 1.736], "ωB97M-V_bond_orders": [1.69, 1.67]}, {"donor": "OH", "B3LYP-D4_lengths_Å": [1.939], "ωB97M-V_bond_orders": [0.77]}, {"donor": "H₂O", "B3LYP-D4_lengths_Å": [2.401], "ωB97M-V_bond_orders": [0.18]}], "ωB97M-V_charges_e": {"W": 1.88, "Cl, on average": -0.59, "OH": -0.43, "O, on average": -0.69, "H₂O": 0.11}, "most_positive_proton": {"on": "O", "ωB97M-V_charge_e": 0.432, "B3LYP-D4_bond_length_Å": 0.972}, "ωB97M-V_levels_eV": {"highest filled": -9.865, "lowest empty": 0.259}, "ωB97M-V_dipole_D": 7.2, "ωB97M-V_SMD_solvation_energy_kJ_per_mol": -260.3, "B3LYP-D4_zero_point_energy_kJ_per_mol": 121.1, "symmetry_number": 0.5, "searched": {"relaxations by the learned potential": 528, "constitutions ranked by DFT": 28, "forms that DFT began to relax": 16}, "other_forms": [{"form": "[WO₂Cl₂(OH)]⁻", "spin": "singlet", "shape": "square pyramidal", "donors": {"Cl": 2, "O": 2, "OH": 1}, "free_energy_above_it_with_no_outer_waters_kJ_per_mol": {"ωB97M-V": 7.9, "PBE0-D3(BJ)": 1.1, "r²SCAN-D4": 6.6, "LC-ωPBE-D3(BJ)": 5.3}}], "B3LYP-D4_harmonic_wavenumbers_cm⁻¹": "100 133 142 149 160 181 187 230 256 274 280 302 321 363 483 592 608 742 891 962 1592 3731 3769 3805", "B3LYP-D4_atoms_Å": "W 0.000 0.000 0.000; Cl -1.105 0.836 2.183; Cl -1.918 1.047 -1.033; O 0.961 -1.104 1.271; O 0.383 -1.002 -1.365; O 1.055 1.364 -0.159; O -1.703 -1.647 0.390; H 0.925 -0.808 2.196; H -1.311 -2.499 0.648; H -2.291 -1.407 1.126", "its_clusters_with_outer_waters": [{"hydrogen_bonds_given_to_the_outer_waters": 3, "hydrogen_bonds_taken_from_them": 5, "ωB97M-V_charge_on_them_e": -0.03, "B3LYP-D4_bonds_to_the_centre_Å": {"Cl": [2.408, 2.723], "O": [1.731, 1.744], "OH": [1.908], "H₂O": [2.284]}, "ωB97M-V_chemical_potential_less_that_with_no_outer_waters_kJ_per_mol": 9.4}], "the_first_cluster's_B3LYP-D4_atoms_Å": "W 0.000 0.000 0.000; Cl -0.500 1.288 2.347; Cl -1.744 1.469 -0.775; O 0.869 -1.190 1.213; O 0.024 -1.008 -1.407; O 1.287 1.133 -0.315; O -1.877 -1.104 0.688; H 0.560 -1.403 2.145; H -1.747 -1.985 1.148; H -2.552 -0.609 1.230; O 3.847 4.556 1.042; H 3.957 5.510 0.915; H 3.002 4.339 0.580; O 1.343 5.052 -2.744; H 2.012 5.752 -2.734; H 1.403 4.638 -1.849; O 1.500 3.888 -0.252; H 0.727 4.121 0.317; H 1.473 2.906 -0.304; O -3.509 0.360 2.232; H -2.723 0.859 2.538; H -3.812 -0.131 3.013; O -0.687 4.315 1.376; H -0.717 3.395 1.719; H -0.470 4.858 2.150; O 2.109 -3.309 0.085; H 2.796 -3.636 0.686; H 1.709 -2.526 0.543; O -1.582 -3.459 1.890; H -2.413 -3.920 2.083; H -1.089 -4.026 1.225; O -1.488 -4.134 -2.291; H -2.032 -4.854 -2.645; H -2.128 -3.411 -2.072; O -3.156 -2.059 -1.619; H -4.036 -2.354 -1.341; H -2.749 -1.678 -0.809; O -0.223 -4.822 0.056; H 0.643 -4.352 0.033; H -0.662 -4.594 -0.800; O 3.127 -2.219 -2.272; H 2.805 -2.630 -1.436; H 3.974 -2.653 -2.448; O -0.032 -1.961 3.568; H -0.666 -2.579 3.132; H -0.579 -1.239 3.915"}, {"species": "[WOCl₂(OH)₃]²⁻", "spin": "doublet", "spins_tried": ["doublet"], "ωB97M-V_⟨S²⟩": 0.755, "coordination_number": 6, "shape": "octahedral", "opposite_each_other": ["Cl and OH", "Cl and OH", "O and OH"], "bonds_to_the_centre": [{"donor": "Cl", "B3LYP-D4_lengths_Å": [2.564, 2.565], "ωB97M-V_bond_orders": [0.44, 0.44]}, {"donor": "O", "B3LYP-D4_lengths_Å": [1.755], "ωB97M-V_bond_orders": [1.64]}, {"donor": "OH", "B3LYP-D4_lengths_Å": [1.984, 1.985, 2.036], "ωB97M-V_bond_orders": [0.69, 0.69, 0.59]}], "ωB97M-V_charges_e": {"W": 1.75, "Cl, on average": -0.68, "OH, on average": -0.54, "O": -0.79}, "ωB97M-V_spin_on_the_centre": 0.98, "most_positive_proton": {"on": "O", "ωB97M-V_charge_e": 0.383, "B3LYP-D4_bond_length_Å": 0.97}, "ωB97M-V_levels_eV": {"highest filled": -7.495, "lowest empty": 0.804}, "ωB97M-V_dipole_D": 1.65, "ωB97M-V_SMD_solvation_energy_kJ_per_mol": -805.9, "B3LYP-D4_zero_point_energy_kJ_per_mol": 114.0, "symmetry_number": 1, "searched": {"relaxations by the learned potential": 264, "constitutions ranked by DFT": 13, "forms that DFT began to relax": 14}, "B3LYP-D4_harmonic_wavenumbers_cm⁻¹": "74 86 121 170 171 188 218 226 250 262 270 301 347 368 457 530 567 646 778 788 883 3759 3759 3835", "B3LYP-D4_atoms_Å": "W 0.000 0.000 0.000; Cl -2.449 0.484 0.589; Cl -0.366 -0.554 -2.477; O -0.640 -1.922 0.207; O 1.876 -0.621 -0.193; O 0.419 0.090 1.938; O 0.143 1.683 -0.475; H -1.425 -2.203 -0.280; H 2.089 -0.923 -1.091; H -0.359 0.275 2.488", "its_clusters_with_outer_waters": [{"hydrogen_bonds_given_to_the_outer_waters": 2, "hydrogen_bonds_taken_from_them": 10, "ωB97M-V_charge_on_them_e": -0.47, "B3LYP-D4_bonds_to_the_centre_Å": {"Cl": [2.551, 2.593], "O": [1.752], "OH": [1.965, 1.982, 2.061]}, "ωB97M-V_chemical_potential_less_that_with_no_outer_waters_kJ_per_mol": -9.6}], "the_first_cluster's_B3LYP-D4_atoms_Å": "W 0.000 0.000 0.000; Cl -2.475 0.284 0.547; Cl -0.455 -0.351 -2.529; O -0.563 -1.983 0.010; O 1.856 -0.620 -0.184; O 0.390 0.088 1.941; O 0.103 1.702 -0.402; H -1.441 -2.180 -0.348; H 2.111 -1.028 -1.041; H -0.314 0.503 2.497; O 0.928 -1.858 3.776; H 1.885 -2.097 3.763; H 0.829 -1.165 3.079; O 2.314 -1.982 -2.638; H 1.943 -2.764 -2.161; H 1.516 -1.511 -2.945; O -1.570 -1.126 4.955; H -2.130 -1.529 4.248; H -0.664 -1.423 4.730; O 2.507 1.600 2.787; H 2.465 1.573 3.755; H 1.718 1.081 2.486; O 3.606 -2.451 3.447; H 3.768 -1.750 2.759; H 4.186 -2.215 4.187; O 1.119 -3.850 -1.019; H 0.564 -4.531 -1.428; H 0.479 -3.186 -0.645; O -0.615 -3.564 2.230; H -0.526 -3.038 1.397; H -0.033 -3.079 2.860; O -1.506 1.262 3.576; H -1.592 0.465 4.156; H -2.218 1.170 2.920; O -2.931 -2.167 2.761; H -2.161 -2.757 2.561; H -2.848 -1.448 2.105; O 3.915 -0.492 1.584; H 3.607 0.293 2.089; H 3.194 -0.603 0.912; O -0.547 2.927 -2.733; H -0.305 2.604 -1.831; H -0.690 2.090 -3.210; O 1.647 4.214 -3.805; H 0.852 3.758 -3.435; H 1.292 4.826 -4.466"}], "run_times": ["a search by a learned potential (OrbMol-v2, with a cheap continuum), with single points by B3LYP-D4 in C-PCM water in PySCF, 2 runs (3 to 13 atoms): 18 to 148 s each on 8 vCPUs (AMD EPYC).", "relaxation of the likeliest forms by B3LYP-D4 in C-PCM water, in PySCF, 9 runs (10 to 13 atoms): 163 to 831 s each on 8 vCPUs (AMD EPYC, Intel Xeon).", "a search by a learned potential (OrbMol-v2, with a cheap continuum), with single points and forces by B3LYP-D4 in C-PCM water in PySCF, 2 runs (13 atoms): 205 to 260 s each on 8 vCPUs (AMD EPYC, Intel Xeon).", "a search by a learned potential (OrbMol-v2, with a cheap continuum and a closed-shell stand-in for the centre), with single points by B3LYP-D4 in C-PCM water in PySCF (13 atoms): 129 s on 8 vCPUs (AMD EPYC).", "a search by a learned potential (OrbMol-v2, with a cheap continuum and a closed-shell stand-in for the centre), with single points and forces by B3LYP-D4 in C-PCM water in PySCF, 2 runs (13 atoms): 155 to 186 s each on 8 vCPUs (AMD EPYC, Intel Xeon).", "relaxation of the likeliest forms by B3LYP-D4 in C-PCM water, in PySCF (3 atoms): 17 s on 4 vCPUs (AMD EPYC).", "vibrations by B3LYP-D4 in C-PCM water, in PySCF, 6 runs (2 to 10 atoms): 5 to 419 s each on 4 vCPUs (AMD EPYC).", "def2-TZVPD single points in PySCF, in four functionals in SMD water, and in ωB97M-V also in C-PCM and a vacuum, 19 runs (2 to 10 atoms): 5 to 387 s each on 4 vCPUs (AMD EPYC).", "a search for forms with more bound waters by a learned potential (OrbMol-v2, with a cheap continuum), with single points by B3LYP-D4 in C-PCM water in PySCF, 2 runs (13 atoms): 36 to 42 s each on 8 vCPUs (AMD EPYC, Intel Xeon).", "a search of outer waters by a learned potential (OrbMol-v2, with a cheap continuum), 4 runs (46 atoms): 528 to 802 s each on 32 vCPUs (AMD EPYC, Intel Xeon).", "relaxation with outer waters by B3LYP-D4 in C-PCM water, in PySCF, 8 runs (46 atoms): 743 to 2,440 s each on 16 vCPUs (AMD EPYC, Intel Xeon).", "a search of outer waters by a learned potential (OrbMol-v2, with a cheap continuum), with a closed-shell stand-in for the centre, 4 runs (46 atoms): 929 to 1,339 s each on 32 vCPUs (AMD EPYC).", "vibrations with outer waters by B3LYP-D4 in C-PCM water, in PySCF, 10 runs (46 atoms): 1,235 to 1,836 s each on 32 vCPUs (AMD EPYC, Intel Xeon).", "def2-TZVPD single points in PySCF, in three functionals in SMD water, 4 runs (46 atoms): 905 to 1,289 s each on 16 vCPUs (AMD EPYC, Intel Xeon).", "vibrations by B3LYP-D4 in C-PCM water, in PySCF, 2 runs (10 atoms): 151 to 175 s each on 16 vCPUs (AMD EPYC).", "a search by a learned potential (OrbMol-v2, with a cheap continuum), with single points and forces by B3LYP-D4 in C-PCM water in PySCF, 2 runs (13 atoms): 178 to 198 s each on 16 vCPUs (AMD EPYC).", "a search by a learned potential (OrbMol-v2, with a cheap continuum and a closed-shell stand-in for the centre), with single points and forces by B3LYP-D4 in C-PCM water in PySCF, 2 runs (13 atoms): 125 to 215 s each on 16 vCPUs (AMD EPYC).", "relaxation by B3LYP-D4 in C-PCM water, in PySCF (2 atoms): 17 s on 4 vCPUs (AMD EPYC).", "ωB97M-V/def2-QZVPPD single point in SMD water, in PySCF, 4 runs (2 to 10 atoms): 5 to 173 s each on 4 vCPUs (AMD EPYC)."]}